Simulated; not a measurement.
{"formula": "MnRh14Cu", "space_group": "P4/mmm", "property": "orbital make-up of the electronic states", "method": {"name": "r²SCAN, with Löwdin's projections of the states", "program": "our DFT code", "known_error": "In our tests on 61 crystals, our DFT code and VASP agreed within 0.05 eV on a centre and 1 point on a share nine times in ten, but another choice of orbitals often changes a share by 10 to 60% of itself, and typically moves a centre by 0.1 eV, or by 0.3 for an early metal's d and 0.7 for a metal's p."}, "notes": ["Our DFT code projects the states on free atoms' orbitals, made orthogonal by Löwdin's method, and our own script averages over energy, so counts and shares are approximate.", "A shell's centre is the mean energy of the middle 80% of its filled states, over all its element's atoms, and its marks are the means around their 10% and 90% points. Its count includes its share of the bonds, so a formally empty shell has one too.", "Energies are from the Fermi level, and states are counted down to −12 eV. A shell may have gaps between its marks, so its centre is a mean and needn't be a level. Weight in a distant band can pull a mark far out, and the centre too.", "Densities of states are of both spins, and are converged to about 5%, except beside narrow peaks and in dips. Those at the Fermi level are averaged over about 0.1 eV, so beside a steep edge they take in its tail.", "The rest of the states lies in shells that aren't named, such as most elements' outer s, or in no orbital, as between the atoms. Most metals' empty p shells aren't projected on, so their neighbours' counts and shares take in part of that weight.", "The remaining notes are on the crystal's structure and ground state.", "r²SCAN can give a metal moments that are too large, or that the real one lacks, and can choose the wrong order."], "values": {"filled_shells": {"Mn 3d": {"electrons_per_atom": 5.5, "centre_eV": -2.95, "lower_mark_eV": -5.0, "upper_mark_eV": -0.9}, "Rh 4d": {"electrons_per_atom": 8.2, "centre_eV": -3.0, "lower_mark_eV": -5.4, "upper_mark_eV": -0.6}, "Cu 3d": {"electrons_per_atom": 9.7, "centre_eV": -2.65, "lower_mark_eV": -4.3, "upper_mark_eV": -1.1}}, "states_at_the_fermi_level_per_eV_per_atom": 1.26, "mean_states_per_eV_per_atom_in_ranges_from_the_fermi_level": {"−1.5 to 0 eV": 1.34, "−0.3 to 0 eV": 1.29, "0 to 0.3 eV": 1.26, "0 to 1.5 eV": 0.93}, "shares_at_the_fermi_level_percent": {"Rh 4d": 89, "Cu 3d": 3, "Mn 3d": 3, "the rest": 5}, "states_at_the_fermi_level_per_eV_per_atom_of_its_element": {"Mn 3d": 0.53, "Rh 4d": 1.28, "Cu 3d": 0.58}}, "structure": {"cell": {"a": 5.36, "c": 7.589}, "sites": [["Mn", "1a", 0, 0, 0], ["Rh", "1b", 0, 0, 0.5], ["Rh", "1d", 0.5, 0.5, 0.5], ["Rh", "2e", 0, 0.5, 0.5], ["Rh", "2f", 0, 0.5, 0], ["Rh", "8r", 0.2501, 0.2501, 0.2501], ["Cu", "1c", 0.5, 0.5, 0]], "relaxed_in": "r²SCAN", "starting_structure": "a calculated one from the Alexandria database"}, "ground_state": {"method": "r²SCAN", "program": "our DFT code", "energy_above_hull_meV_per_atom": 34, "magnetic_order": "ferrimagnetic"}, "notes_on_the_results": {"notes": ["Within 1.5 eV of the Fermi level the density of states, per eV and atom and averaged over about 0.1 eV, is highest (1.51) at −1.00 eV. Within 1.5 eV of the Fermi level it is lowest (0.33) at the upper end of that range."]}, "run_times": {"this_property": ["Our DFT code, r²SCAN single point with density of states (16 atoms, 245 k-points, 1,296-point k-mesh for the density of states, spin-polarised): 2.4 min on 16 vCPUs (Intel Xeon)."]}}